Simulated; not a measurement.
{"formula": "OsC4O4Cl2", "space_group": "P4_2/mnm", "property": "refractive index and optical absorption", "method": {"name": "r²SCAN+rVV10 by independent particles, moved to HSE06's gap, without excitons, local fields, phonons or spin–orbit coupling", "program": "dft", "known_error": "In our tests on three crystals of molecules or rare-gas atoms the refractive index was 6 to 9% too high, partly because their relaxed cells are denser than the measured ones."}, "notes": ["If p, d or f levels of Os form a band edge, spin–orbit coupling mixes them, which can brighten a weak or forbidden transition, though not one that parity forbids.", "If this gap lies between the filled and the empty d levels of Os, excitations within that shell can absorb light far below it.", "The onsets rest on HSE06's gap, which is too narrow in such crystals, and leave out excitons, which lower a real edge and so take back much of that error, or reverse it. In our two tests, that gap lay 0.3 and 0.4 eV above the measured edge of absorption.", "Coordinates of k are in the reciprocal axes of the conventional cell.", "The remaining notes are on the crystal's structure and ground state.", "A real form can lie above another if it is made at high pressure or temperature. DFT can also misrank two forms, as r²SCAN puts rutile above anatase, and hcp Co above bcc.", "Another structure of this formula may hold other molecules, as an isomer does, and then isn't a form of the same compound.", "In a crystal of molecules, the gap in r²SCAN+rVV10 was typically 35 to 45% narrower than by G₀W₀ in our tests."], "caution": "Some of these results are doubtful; see the notes after them.", "structure": {"cell": {"a": 5.745, "c": 11.408}, "sites": [["Os", "2a", 0, 0, 0], ["C", "8j", 0.3307, 0.3307, 0.3769], ["O", "8j", 0.2385, 0.2385, 0.3024], ["Cl", "4f", 0.2979, 0.2979, 0]], "relaxed_in": "r²SCAN+rVV10", "starting_structure": "a measured one from the Crystallography Open Database"}, "values": {"refractive_index_at_long_wavelengths": 1.88, "electronic_permittivity": 3.54, "refractive_index_at_589_nm": 1.94, "refractive_index_at_589_nm_by_polarisation": {"across c": 1.9, "along c": 2.01}, "birefringence_at_long_wavelengths": 0.094, "birefringence_at_589_nm": 0.105, "abbe_number": 21, "onset_of_direct_absorption_at_1_per_μm_eV": 3.85, "onset_above_band_gap_eV": 0.17, "onset_of_direct_absorption_at_10_per_μm_eV": 3.9, "direct_absorption_at_589_nm_per_μm": 0, "efficiency_of_an_ideal_solar_cell_0.5_μm_thick_by_direct_absorption_percent": 0.2}, "ground_state": {"method": "r²SCAN+rVV10", "program": "dft", "energy_above_hull_meV_per_atom": 148, "magnetic_order": "none"}, "notes_on_the_results": {"notes": ["Every transition is moved up by 0.97 eV, which makes the least direct gap 3.78 eV, as in HSE06. The band gap in HSE06 is 3.69 eV, and without phonons nothing is absorbed between the two.", "The transition across r²SCAN+rVV10's least direct gap, at a point near k = (0.25, 0.25, 0.5), is forbidden or nearly so: its Kane energy 2|p|²/m is under 0.01 eV. The first transition at that point whose mean Kane energy is 1 eV or more lies 2.39 eV higher.", "The polarisations' onsets lie close together: their spread, from where one reaches 1 per μm to where all do, is 0.02 eV.", "Up to 11 eV, the mean ε₂, smoothed by 0.1 eV, has 7 peaks, of which the lowest in energy and the most prominent are 2.0 at 4.0 eV, 2.0 at 4.9 eV, 13 at 6.7 eV and 7.0 at 7.5 eV.", "Spin–orbit coupling, which is left out, narrows the least direct gap by 0.13 eV, and may move the onsets by as much.", "The remaining notes are on the crystal's structure and ground state.", "Another structure of this formula, a measured one (COD 1528576) in space group C2/c, lies 50 meV per atom below the crystal."]}, "run_times": {"this_property": ["HSE06 single point with band energies (22 atoms, 32 k-points, bands at 2 k-points): 45 s on 16 vCPUs (Intel Xeon).", "r²SCAN+rVV10 single point with independent-particle optics (22 atoms, 75 k-points, 156 bands, k·p interpolation between the k-points): 99 s on 4 vCPUs (Intel Xeon).", "r²SCAN+rVV10 single point with independent-particle optics (22 atoms, 75 k-points, 1 k-point for the optics, 48 empty bands): 55 s on 4 vCPUs (Intel Xeon).", "Together these used 22 vCPU-minutes."]}}